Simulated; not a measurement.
{"formula": "Fr3ZnBr5", "space_group": "I4/mcm", "property": "electric field gradients and quadrupole couplings", "method": {"name": "r²SCAN+rVV10", "program": "dft", "known_error": "In our tests on 74 crystals, 83 quadrupole couplings of various elements lay typically 10% from the measured ones, and within 25% four times in five, though small ones can be far off."}, "notes": ["The gradients are for atoms at rest. Vzz is the tensor's principal value of largest size. A coupling is the size of eQVzz/h, for the isotope's tabulated quadrupole moment Q (Stone, IAEA, INDC(NDS)-0833, 2021). A site's number counts its element's sites in the structure's order.", "We haven't compared a gradient at Fr1 and Fr2 with measurement, so the known error doesn't cover it.", "The values leave out spin–orbit coupling.", "The remaining notes are on the crystal's structure and ground state.", "Nearly all the compounds of Fr from which the hull is built are copies of like elements' compounds, so a missing competing phase is likelier than usual.", "The gap of a halide in r²SCAN+rVV10 is typically 25 to 35% too narrow, by our tests.", "With spin–orbit coupling a gap in r²SCAN+rVV10 is usually too narrow, so it needn't be nearer the real one than the gap without."], "values": {"sites": {"Fr1": {"Vzz_1e21_V_per_m2": -7.39, "asymmetry": 0.0}, "Fr2": {"Vzz_1e21_V_per_m2": -14.7, "asymmetry": 0.07}, "Zn": {"Vzz_1e21_V_per_m2": -0.099, "asymmetry": 0.0, "isotope": "67Zn", "quadrupole_coupling_size_MHz": 0.291, "highest_NQR_line_MHz": 0.087}, "Br1": {"Vzz_1e21_V_per_m2": 0.86, "asymmetry": 0.0, "Vzz_axis": "along c (towards a neighbouring Fr)", "isotope": "79Br", "quadrupole_coupling_size_MHz": 6.4, "highest_NQR_line_MHz": 3.2}, "Br2": {"Vzz_1e21_V_per_m2": 21.6, "asymmetry": 0.04, "Vzz_axis": "towards a neighbouring Zn", "isotope": "79Br", "quadrupole_coupling_size_MHz": 162, "highest_NQR_line_MHz": 80.8}}}, "structure": {"cell": {"a": 9.669, "c": 15.2}, "sites": [["Fr", "4a", 0, 0, 0.25], ["Fr", "8h", 0.1587, 0.6587, 0], ["Zn", "4b", 0, 0.5, 0.25], ["Br", "4c", 0, 0, 0], ["Br", "16l", 0.1434, 0.6434, 0.3416]], "relaxed_in": "r²SCAN+rVV10", "starting_structure": "a guess, made by putting other elements into another crystal's structure, with its cell estimated from like compounds, by learned potentials and a fit to DFT's volumes"}, "ground_state": {"method": "r²SCAN+rVV10", "program": "dft", "energy_above_hull_meV_per_atom": 2, "magnetic_order": "none"}, "notes_on_the_results": {"notes": ["By Löwdin's projections, Br1's p orbital along the axis of Vzz holds 1.93 electrons, and the two across it 1.93 each on average; Br2's p orbital along the axis of Vzz holds 1.80 electrons, and the two across it 1.95 each on average. These counts move charge from anions to cations, so they compare only between sites with like neighbours, and to about 0.03 electron. In our tests an imbalance of under 0.2 electron followed the gradient poorly."]}, "run_times": {"this_property": ["r²SCAN+rVV10 single point with electric field gradients (18 atoms, 75 k-points): 27 s on 16 vCPUs (Intel Xeon).", "r²SCAN+rVV10 single point (18 atoms, 75 k-points): 20 s on 16 vCPUs (Intel Xeon).", "Together these used 13 vCPU-minutes."]}}